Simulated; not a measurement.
{"formula": "KCaPuBr6", "space_group": "P-31c", "property": "magnetic ordering temperature, exchange couplings and magnons", "method": {"name": "r²SCAN+U (U = 1 eV on Pu) fit to collinear orders' energies, with a classical Monte Carlo", "program": "The DFT code and UppASD 6.0.2", "known_error": "Our tests had too few crystals with such spins to give its error."}, "notes": ["These values belong to the calculated collinear order, which may well not be the real one, and another order would have others.", "The couplings are from the energies of collinear orders, with the relaxed crystal held. 9 runs were made, in cells of up to 36 atoms. The k-meshes have 9 to 18 points. The order's distortion, which is averaged out of the structure, is left out of these runs too. It lowers the calculated order, so the model can understate that order's stability and its ordering temperature.", "The remaining notes are on the crystal's structure and ground state.", "With spin–orbit coupling a gap in r²SCAN+U is usually too narrow, so it needn't be nearer the real one than the gap without.", "r²SCAN+U can choose the wrong magnetic order, or give one to a crystal that really has none."], "caution": "Some of these results are doubtful; see the notes after them.", "structure": {"cell": {"a": 7.505, "c": 13.991}, "sites": [["K", "2b", 0, 0, 0], ["Ca", "2c", "1/3", "2/3", 0.25], ["Pu", "2d", "2/3", "1/3", 0.25], ["Br", "12i", 0.0007, 0.3647, 0.6336]], "relaxed_in": "r²SCAN+U (U = 1 eV on Pu)", "starting_structure": "a calculated one from the Alexandria database"}, "values": {"curie_temperature_K": null}, "ground_state": {"method": "r²SCAN+U", "program": "dft", "energy_above_hull_meV_per_atom": 7, "magnetic_order": "ferromagnetic", "kind_of_order_is_decided_in_this_method": false}, "notes_on_the_results": {"notes": ["The fit is too poor for any of the figures below to be given as a value. Such a misfit comes from couplings of more than two spins, from orbitals that are filled differently in different orders, or from longer couplings than could be fitted.", "They are fitted to E = −Σ J e·e over pairs of unit vectors, so a positive J favours parallel spins. There are 2 couplings, out to 8.2 Å, which take in those of longer bonds. The fit misses the energies by 0.00 meV per spin, where those energies span 0.01 meV per spin. The spins are Pu 5.0 μB, by the orders' net moments. Spin–orbit coupling is left out, and the functional describes the f moments of Pu badly, so what follows may be far from the truth.", "No coupling reaches 0.01 meV, so its spins are as good as free, and there are no values.", "The remaining notes are on the crystal's structure and ground state.", "The ground state's moments on plutonium are the spins alone, without the orbital moments that spin–orbit coupling brings. The real moments on plutonium, and their order, may be quite different, or they may vanish.", "The magnetic order is undecided, since the lowest states are too close to rank with confidence. The spins lie 7.5 Å or more apart and hardly couple, so they would be paramagnetic at all but the lowest temperatures.", "An order of the f orbitals strains the crystal by up to 0.2% and shifts atoms by up to 0.02 Å, which is averaged out in the structure that is given."]}, "run_times": {"this_property": ["r²SCAN+U single point, 2 runs (18 atoms, 18 k-points, spin-polarised): 4.0 to 5.1 min each on 4 vCPUs (Intel Xeon).", "r²SCAN+U single point, 7 runs (36 atoms, spin-polarised): from 50 s (9 k-points) to 3.5 min (12 k-points) on 16 vCPUs, summing to 13 min.", "Together these used 4.1 vCPU-hours."]}}